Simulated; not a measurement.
{"film": "amorphous Ga₂O₃", "defect": "none", "method": "Plane-wave PAW DFT in VASP 6.6.1, with the potentials In_d, Ga_d_GW, Zn, O and H, at 450 eV, in a periodic amorphous cell of about 72 metal atoms, made self-consistent at the one k-point (¼, ¼, ¼). Each run begins with a rough one in PBEsol, which in a charged cell gives a BRMIX warning, as it starts from neutral atoms. Every run is a single point at a structure that r²SCAN relaxed in our DFT code, in a cell that a learned potential had quenched. r²SCAN and LAK are meta-GGAs, and HSE06 is a screened hybrid. A quadrupole coupling, as NMR sees it, is C_Q = eQV_zz/h, where V_zz is the largest principal value in size of the electric field gradient at the nucleus, with the atoms at rest and no spin. η is that tensor's asymmetry, from 0 to 1, and near 1 the sign of C_Q means little. Q is 2.85783 for ²H, −25.58 for ¹⁷O, 772 for ¹¹⁵In, 107 for ⁷¹Ga and 122 for ⁶⁷Zn, in mb (Pyykkö, Mol. Phys. 116, 1328, 2018), the last good to 8%. The cores are frozen, so their polarisation is left out. Semicore r²SCAN frees the s and p shells under the metals' d shells, with their _sv_GW potentials at 520 eV. In, Ga and Zn count as bonded to O within 2.65, 2.35 and 2.5 Å, and to H within 2.45, 2.2 and 2.25, and H to O within 1.3.", "film's_making": "The film is modelled by 8 cubic, periodic and stoichiometric cells of 180 atoms, with no surface and no hydrogen of their own. A learned potential cooled each from a melt, at 10 K/ps from 1,900 to 700 K, at no pressure. r²SCAN relaxed the cells to zero pressure, though a cube keeps a shear stress of about 1 GPa, and aged them: it put a vacancy (neutral, and +2) or a proton at each O, or a hydride beside each metal atom, relaxed, undid that and relaxed again, and kept any form that was over 0.04 eV lower with no O–O or metal–metal bond. A wider search can still find lower ones. A sputtered or ALD film isn't made so, and its structure may differ.", "known_errors": "Against PySCF's r²SCAN with all electrons in 11 small molecules, the gradients at In, Ga and Zn were on average 10 to 12% too small with the usual potentials, and 2 to 4% with semicore ones, which free the next s and p shells. With either they were about 4% too small at O, and 3% too large at H. In four cells of amorphous InGaZnO₄, semicore potentials raised In's by 10%, Ga's by 9% and Zn's by 4%. No value here is corrected for that. In five defects' cells with the usual potentials, a cutoff of 600 eV or four k-points moved an element's in r²SCAN by under 1% on average. No larger cell was tried, and no second code has repeated a film.", "lab_check": "Against seven measured couplings of Zn, Ga and O in crystalline oxides and hydroxides, r²SCAN's median miss was 20%, which misses our bar of 15%, LAK's 20% and HSE06's 18%. r²SCAN's were 20 to 26% too small at three Ga, 43% at the one Zn, and up to 17% too large at three O. With semicore potentials, which we tried afterwards, its median miss was 18%. We found none at In or H, or in a film.", "series": "Quadrupole couplings: perfect cells of amorphous Ga₂O₃", "cell": {"name": "cell 5", "atoms": "Ga72 O108", "side_Å": 12.87, "film's_density_g/cm³": 5.26}, "⁷¹Ga": {"columns": "the atom (and its neighbours), its shortest and longest bonds in Å, C_Q in MHz in r²SCAN, LAK, HSE06 and semicore r²SCAN, and η in r²SCAN", "rows": ["0 (5 O) 1.84 2.25 -21.5 -21.7 -22.3 -23.6 0.45", "1 (4 O) 1.82 1.89 18.7 18.9 19.6 20.1 0.26", "2 (5 O) 1.88 2.00 19.6 19.6 20.2 21.1 0.41", "3 (4 O) 1.80 1.92 27.6 27.7 28.7 29.8 0.23", "4 (5 O) 1.86 2.04 -12.9 -13.2 -13.4 -14.2 0.37", "5 (4 O) 1.82 1.99 21.9 22.2 22.5 22.9 0.51", "6 (4 O) 1.83 1.87 -18.5 -18.4 -19.1 -19.9 0.52", "7 (4 O) 1.82 1.87 26.0 26.0 26.5 28.1 0.30", "8 (4 O) 1.84 1.89 -13.6 -13.6 -14.1 -15.0 0.39", "9 (5 O) 1.84 2.24 -19.0 -19.1 -19.7 -20.9 0.08", "10 (4 O) 1.82 1.90 10.9 10.9 11.2 11.7 0.74", "11 (5 O) 1.87 2.25 -15.3 -15.4 -15.8 -17.1 0.74", "12 (4 O) 1.81 1.90 -24.8 -24.9 -25.7 -27.2 0.59", "13 (4 O) 1.83 1.90 8.2 8.1 8.6 8.5 0.38", "14 (4 O) 1.80 1.86 12.9 12.9 13.4 13.7 0.74", "15 (4 O) 1.76 2.14 39.5 39.7 41.1 42.9 0.65", "16 (4 O) 1.83 1.89 14.9 14.8 15.2 16.3 0.90", "17 (4 O) 1.83 1.96 22.4 23.0 23.3 24.1 0.20", "18 (5 O) 1.87 2.09 -13.9 -14.1 -14.4 -15.2 0.80", "19 (4 O) 1.80 1.85 13.2 13.2 -13.9 -14.3 1.00", "20 (5 O) 1.88 1.92 13.8 13.8 14.0 14.7 0.77", "21 (5 O) 1.78 2.31 -27.8 -28.0 -28.8 -30.6 0.85", "22 (4 O) 1.81 1.95 -23.5 -23.6 -24.5 -25.5 0.66", "23 (4 O) 1.83 1.91 15.3 15.3 15.8 17.1 0.18", "24 (5 O) 1.89 1.96 20.8 20.8 21.5 22.6 0.64", "25 (5 O) 1.88 1.97 14.3 14.3 14.6 15.4 0.75", "26 (4 O) 1.83 1.88 10.1 10.3 10.6 11.2 0.79", "27 (6 O) 1.92 2.16 13.8 13.8 14.0 15.3 0.34", "28 (5 O) 1.85 2.00 -26.8 -27.1 -27.8 -28.5 0.62", "29 (4 O) 1.79 1.87 -15.3 -15.4 -15.9 -16.7 0.93", "30 (5 O) 1.89 2.02 16.1 16.1 16.5 17.6 0.25", "31 (5 O) 1.87 2.34 14.3 14.4 14.4 16.4 0.30", "32 (4 O) 1.79 1.88 -21.1 -21.1 -22.2 -23.2 0.96", "33 (4 O) 1.84 1.93 -16.1 -16.2 -16.7 -18.1 0.71", "34 (5 O) 1.89 2.08 -16.6 -16.8 -17.2 -17.7 0.09", "35 (5 O) 1.83 2.01 -8.4 -8.4 -9.1 -9.4 0.58", "36 (4 O) 1.83 1.88 11.8 11.8 12.2 12.6 0.26", "37 (4 O) 1.84 1.87 15.1 15.0 15.5 16.6 0.41", "38 (5 O) 1.86 2.01 17.6 17.6 18.1 19.4 0.83", "39 (6 O) 1.86 2.21 -17.9 -18.1 -18.3 -18.7 0.71", "40 (4 O) 1.84 1.87 -13.1 -13.2 -13.7 -14.3 0.49", "41 (5 O) 1.88 2.02 9.9 9.9 10.2 11.0 0.74", "42 (4 O) 1.81 1.92 21.0 21.2 21.6 22.9 0.93", "43 (6 O) 1.91 2.20 -16.8 -17.0 -17.4 -17.3 0.76", "44 (4 O) 1.81 1.86 11.1 11.1 11.4 12.0 0.68", "45 (4 O) 1.78 1.89 -22.3 -22.2 -23.0 -24.1 0.05", "46 (4 O) 1.76 1.91 -24.6 -24.6 -25.8 -26.9 0.60", "47 (4 O) 1.85 1.90 -13.4 -13.4 -13.8 -15.2 0.35", "48 (4 O) 1.83 1.95 19.3 19.5 20.1 21.2 0.33", "49 (5 O) 1.82 1.99 6.8 6.8 7.0 6.7 0.67", "50 (4 O) 1.84 1.90 -21.2 -21.3 -22.0 -23.0 0.24", "51 (5 O) 1.87 2.02 11.5 11.6 11.7 12.3 0.59", "52 (4 O) 1.78 1.91 20.5 20.6 21.3 22.9 0.91", "53 (4 O) 1.78 1.94 -26.8 27.1 -28.0 29.6 1.00", "54 (6 O) 1.95 2.13 -3.9 -3.9 -4.2 -4.7 0.96", "55 (4 O) 1.83 1.91 -28.0 -28.3 -29.1 -30.8 0.18", "56 (5 O) 1.89 2.16 8.3 8.3 8.6 9.2 0.60", "57 (4 O) 1.82 1.87 7.7 7.6 7.9 8.8 0.85", "58 (5 O) 1.89 2.02 -8.1 -8.0 -8.3 -8.6 0.14", "59 (5 O) 1.88 2.00 20.7 20.7 21.3 22.2 0.97", "60 (5 O) 1.83 2.16 -20.8 -21.0 -21.5 -22.4 0.12", "61 (4 O) 1.84 1.96 16.3 16.4 16.9 18.2 0.46", "62 (4 O) 1.82 1.86 11.4 11.5 11.8 12.9 0.73", "63 (4 O) 1.85 1.89 17.2 17.3 17.9 -19.0 0.96", "64 (5 O) 1.83 2.25 -19.6 -19.7 -20.4 -22.3 0.25", "65 (5 O) 1.87 1.99 -7.8 -7.8 -8.0 -8.2 0.24", "66 (5 O) 1.89 2.01 6.2 6.3 6.5 6.7 0.79", "67 (4 O) 1.78 1.86 -13.8 -13.7 -14.1 -14.9 0.47", "68 (5 O) 1.91 2.14 16.0 16.4 16.5 17.2 0.60", "69 (6 O) 1.91 2.10 8.5 8.5 8.9 9.4 0.73", "70 (4 O) 1.81 1.93 30.8 31.0 31.7 32.9 0.35", "71 (5 O) 1.83 2.03 14.4 14.4 14.9 15.3 0.83"], "mean_size_of_C_Q_MHz": {"all": {"r²SCAN": 16.8, "LAK": 16.9, "HSE06": 17.4, "semicore r²SCAN": 18.3}, "the 39 with 4 O": {"r²SCAN": 18.5, "LAK": 18.5, "HSE06": 19.1, "semicore r²SCAN": 20.1}, "the 28 with 5 O": {"r²SCAN": 15.3, "LAK": 15.4, "HSE06": 15.8, "semicore r²SCAN": 16.7}, "the 5 with 6 O": {"r²SCAN": 12.2, "LAK": 12.3, "HSE06": 12.5, "semicore r²SCAN": 13.1}}}, "¹⁷O": {"columns": "the atom (and its neighbours), its shortest and longest bonds in Å, C_Q in MHz in r²SCAN, LAK, HSE06 and semicore r²SCAN, and η in r²SCAN", "rows": ["72 (Ga4) 1.92 2.24 2.64 2.52 2.75 2.65 0.90", "73 (Ga3) 1.85 1.91 5.13 4.90 5.25 5.16 0.43", "74 (Ga3) 1.83 2.16 6.08 5.71 6.27 6.10 0.21", "75 (Ga3) 1.78 1.92 5.30 4.86 5.54 5.33 0.26", "76 (Ga3) 1.82 2.11 4.78 4.52 4.88 4.80 0.03", "77 (Ga3) 1.85 1.92 5.73 5.39 5.89 5.76 0.60", "78 (Ga3) 1.81 1.98 5.83 5.49 5.97 5.85 0.43", "79 (Ga3) 1.84 1.98 4.77 4.52 4.92 4.79 0.67", "80 (Ga3) 1.79 1.92 4.52 4.26 4.69 4.54 0.63", "81 (Ga3) 1.85 2.00 5.11 4.72 5.28 5.10 0.46", "82 (Ga3) 1.84 2.13 6.43 6.04 6.66 6.45 0.10", "83 (Ga3) 1.83 1.89 4.29 3.94 4.46 4.31 0.16", "84 (Ga3) 1.87 1.91 5.53 5.22 5.67 5.55 0.23", "85 (Ga3) 1.82 1.95 6.53 6.15 6.72 6.56 0.30", "86 (Ga3) 1.82 1.99 5.34 5.04 5.48 5.36 0.38", "87 (Ga3) 1.85 1.97 5.06 4.79 5.22 5.08 0.47", "88 (Ga2) 1.81 1.83 4.87 4.66 4.99 4.89 0.92", "89 (Ga3) 1.85 1.95 4.89 4.65 5.01 4.92 0.80", "90 (Ga4) 1.91 2.14 2.68 2.60 2.74 2.69 0.48", "91 (Ga3) 1.86 1.95 5.37 4.99 5.57 5.39 0.48", "92 (Ga3) 1.82 1.94 5.57 5.27 5.75 5.59 0.40", "93 (Ga3) 1.84 2.04 5.64 5.35 5.77 5.66 0.32", "94 (Ga3) 1.84 1.94 4.41 4.08 4.58 4.43 0.42", "95 (Ga4) 1.92 2.09 -1.33 -1.25 -1.37 -1.33 0.67", "96 (Ga3) 1.83 2.10 2.68 2.58 2.77 2.69 0.23", "97 (Ga3) 1.83 2.02 5.24 5.00 5.36 5.25 0.55", "98 (Ga3) 1.84 1.92 6.45 6.12 6.63 6.48 0.12", "99 (Ga3) 1.83 1.91 5.62 5.32 5.76 5.65 0.15", "100 (Ga3) 1.83 1.91 6.02 5.68 6.17 6.04 0.27", "101 (Ga3) 1.86 2.09 -4.39 -4.18 -4.54 -4.42 0.92", "102 (Ga3) 1.87 1.90 6.17 5.80 6.37 6.19 0.40", "103 (Ga3) 1.84 2.03 5.69 5.33 5.85 5.71 0.30", "104 (Ga3) 1.85 1.90 6.15 5.84 6.28 6.18 0.12", "105 (Ga3) 1.83 1.91 5.70 5.32 5.90 5.73 0.18", "106 (Ga4) 1.86 2.34 -2.58 -2.44 -2.69 -2.59 0.74", "107 (Ga4) 1.85 2.16 2.32 2.21 2.41 2.33 0.99", "108 (Ga3) 1.84 1.94 4.19 3.94 4.34 4.21 0.63", "109 (Ga3) 1.80 1.92 4.89 4.49 5.11 4.91 0.27", "110 (Ga2) 1.76 1.78 -6.25 -5.83 -6.49 -6.28 0.32", "111 (Ga3) 1.89 2.14 4.86 4.70 4.95 4.87 0.85", "112 (Ga3) 1.82 2.16 -4.90 -4.62 -5.10 -4.93 0.77", "113 (Ga3) 1.86 1.92 5.58 5.20 5.79 5.61 0.33", "114 (Ga3) 1.85 1.96 5.03 4.69 5.23 5.05 0.79", "115 (Ga3) 1.86 1.93 4.67 4.42 4.84 4.69 0.39", "116 (Ga3) 1.84 2.01 6.05 5.73 6.22 6.07 0.60", "117 (Ga2) 1.83 1.89 -4.82 -4.60 -5.02 -4.85 0.98", "118 (Ga2) 1.84 1.90 5.21 4.87 5.38 5.23 0.96", "119 (Ga3) 1.88 1.91 4.61 4.19 4.85 4.63 0.76", "120 (Ga3) 1.87 1.88 4.75 4.55 4.80 4.76 0.31", "121 (Ga4) 1.87 2.25 4.24 4.01 4.38 4.26 0.58", "122 (Ga3) 1.85 2.00 6.26 5.95 6.42 6.28 0.14", "123 (Ga3) 1.84 1.89 3.42 3.19 3.54 3.44 0.79", "124 (Ga3) 1.86 1.94 5.43 5.09 5.61 5.45 0.76", "125 (Ga3) 1.83 2.03 4.76 4.50 4.91 4.77 0.49", "126 (Ga3) 1.90 1.92 5.11 4.80 5.29 5.13 0.25", "127 (Ga4) 1.83 2.31 -3.29 -3.16 -3.41 -3.31 0.84", "128 (Ga3) 1.82 1.93 5.36 5.04 5.54 5.37 0.67", "129 (Ga3) 1.84 1.89 6.04 5.63 6.24 6.06 0.63", "130 (Ga3) 1.86 1.89 5.65 5.23 5.87 5.67 0.42", "131 (Ga3) 1.84 2.02 5.84 5.48 5.99 5.86 0.70", "132 (Ga3) 1.82 1.98 4.59 4.30 4.73 4.60 0.63", "133 (Ga3) 1.87 1.97 5.16 4.86 5.26 5.18 0.57", "134 (Ga3) 1.81 1.94 -5.70 -5.42 -5.86 -5.73 0.77", "135 (Ga3) 1.85 2.21 6.79 6.42 6.97 6.82 0.09", "136 (Ga3) 1.83 1.92 6.21 5.82 6.40 6.24 0.25", "137 (Ga3) 1.78 2.01 -4.82 -4.57 -4.98 -4.83 0.83", "138 (Ga3) 1.84 1.94 -4.79 -4.55 -4.93 -4.81 0.79", "139 (Ga3) 1.83 1.91 6.19 5.77 6.42 6.22 0.15", "140 (Ga3) 1.91 1.94 5.76 5.46 5.87 5.77 0.33", "141 (Ga3) 1.80 1.96 5.49 5.12 5.70 5.52 0.47", "142 (Ga4) 1.91 2.25 2.21 2.10 2.33 2.22 0.97", "143 (Ga3) 1.82 1.93 6.17 5.78 6.37 6.20 0.33", "144 (Ga3) 1.84 1.96 6.03 5.67 6.22 6.05 0.62", "145 (Ga3) 1.86 1.98 5.33 5.01 5.51 5.35 0.35", "146 (Ga3) 1.82 1.93 4.49 4.23 4.64 4.50 0.68", "147 (Ga3) 1.86 1.93 6.65 6.27 6.82 6.67 0.39", "148 (Ga3) 1.84 1.93 6.21 5.80 6.43 6.24 0.33", "149 (Ga3) 1.86 1.90 6.82 6.45 6.99 6.85 0.26", "150 (Ga3) 1.80 1.90 4.09 3.78 4.25 4.11 0.60", "151 (Ga3) 1.85 2.02 6.05 5.76 6.21 6.07 0.27", "152 (Ga3) 1.84 2.20 4.64 4.39 4.77 4.66 0.33", "153 (Ga3) 1.87 1.96 5.21 4.87 5.40 5.24 0.84", "154 (Ga3) 1.78 2.00 5.32 5.02 5.47 5.34 0.30", "155 (Ga3) 1.83 1.92 6.19 5.85 6.35 6.22 0.28", "156 (Ga3) 1.82 2.00 5.98 5.66 6.11 5.99 0.60", "157 (Ga3) 1.78 1.96 4.83 4.43 5.02 4.84 0.40", "158 (Ga3) 1.87 1.95 5.56 5.28 5.71 5.58 0.43", "159 (Ga3) 1.83 2.01 5.87 5.52 6.03 5.89 0.35", "160 (Ga3) 1.81 2.00 5.27 4.93 5.47 5.28 0.82", "161 (Ga3) 1.84 1.98 6.80 6.47 6.96 6.82 0.42", "162 (Ga3) 1.86 2.01 6.97 6.60 7.15 6.99 0.16", "163 (Ga3) 1.87 2.05 -4.25 -4.03 -4.40 -4.27 0.40", "164 (Ga3) 1.84 1.89 5.99 5.58 6.17 6.02 0.13", "165 (Ga3) 1.88 1.93 5.01 4.70 5.17 5.03 0.33", "166 (Ga3) 1.85 1.89 5.60 5.16 5.82 5.62 0.25", "167 (Ga3) 1.81 1.95 3.98 3.73 4.15 4.00 0.59", "168 (Ga3) 1.87 2.02 -3.01 -2.90 -3.14 -3.04 0.95", "169 (Ga3) 1.82 1.98 5.20 4.91 5.34 5.21 0.90", "170 (Ga3) 1.86 1.87 5.64 5.21 5.85 5.67 0.44", "171 (Ga3) 1.83 1.87 6.39 6.04 6.57 6.42 0.51", "172 (Ga3) 1.87 1.91 5.82 5.52 5.94 5.84 0.16", "173 (Ga3) 1.84 1.89 5.87 5.50 6.05 5.89 0.44", "174 (Ga3) 1.80 1.99 3.32 3.06 3.47 3.33 0.42", "175 (Ga3) 1.86 1.93 5.43 5.03 5.61 5.45 0.51", "176 (Ga3) 1.83 1.91 6.40 6.06 6.55 6.43 0.15", "177 (Ga3) 1.81 2.09 -5.11 -4.77 -5.32 -5.13 0.91", "178 (Ga2) 1.76 1.83 5.75 5.45 5.90 5.78 0.80", "179 (Ga2) 1.79 1.83 5.49 5.12 5.67 5.51 0.86"], "mean_size_of_C_Q_MHz": {"all": {"r²SCAN": 5.17, "LAK": 4.87, "HSE06": 5.33, "semicore r²SCAN": 5.19}, "the 6 with 2 metals": {"r²SCAN": 5.4, "LAK": 5.09, "HSE06": 5.58, "semicore r²SCAN": 5.42}, "the 94 with 3 metals": {"r²SCAN": 5.37, "LAK": 5.05, "HSE06": 5.54, "semicore r²SCAN": 5.39}, "the 8 with 4 metals": {"r²SCAN": 2.66, "LAK": 2.54, "HSE06": 2.76, "semicore r²SCAN": 2.67}}}, "run_times": ["r²SCAN ground state, with core levels and field gradients, in VASP (180 atoms): 764 s on 16 vCPUs (AMD EPYC).", "LAK ground state, with core levels and field gradients, in VASP (180 atoms): 895 s on 16 vCPUs (AMD EPYC).", "HSE06 ground state, with core levels and field gradients, in VASP (180 atoms): 2,798 s on 16 vCPUs (Intel Xeon).", "semicore r²SCAN ground state, with core levels and field gradients, in VASP (180 atoms): 2,253 s on 16 vCPUs (AMD EPYC)."]}